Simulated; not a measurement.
{"formula": "LaZrTiIr2", "space_group": "I-4m2", "property": "plasma frequency and Fermi velocity", "method": {"name": "r²SCAN", "program": "The DFT code and BoltzTraP2 26.3.1", "known_error": "In our tests on 28 metals, its plasma frequencies missed the measured ones by 13% in the median and were mostly too high, most of all in the magnets Fe and FeSn, at 1.7 and 2.6 times the measured."}, "notes": ["BoltzTraP2 interpolated the bands from 1183 irreducible k-points. The sums over the Fermi surface are at 300 K, without spin–orbit coupling. The plasma frequency is Drude's, unscreened. All electrons are taken to have one mean free path λ, which isn't calculated. Correlations that make electrons heavier are left out."], "values": {"plasma_frequency_eV": 3.32, "rms_fermi_velocity_1e5_m_per_s": 3.38, "resistivity_times_mean_free_path_1e-16_ohm_m2": 15.9, "lowest_plasma_frequency_eV": 2.81, "highest_plasma_frequency_eV": 3.54, "resistivity_times_mean_free_path_along_best_axis_1e-16_ohm_m2": 14.2, "resistivity_times_mean_free_path_along_worst_axis_1e-16_ohm_m2": 21.1}, "structure": {"cell": {"a": 4.434, "c": 10.921}, "sites": [["La", "2a", 0, 0, 0], ["Zr", "2c", 0, 0.5, 0.25], ["Ti", "2d", 0, 0.5, 0.75], ["Ir", "4e", 0, 0, 0.379]], "relaxed_in": "r²SCAN", "starting_structure": "a calculated one from the Alexandria database"}, "ground_state": {"method": "r²SCAN", "program": "dft", "energy_above_hull_meV_per_atom": 23, "magnetic_order": "none"}, "notes_on_the_results": {"notes": ["The plasma frequency is 3.54 eV in the ab plane and 2.81 along c, with a root mean square of 3.32. On their own k-mesh, these sums have 0.79 states per eV and atom at the Fermi level.", "The resistivity times λ is 14.2 × 10⁻¹⁶ Ω m² in the ab plane and 21.1 along c, with a harmonic mean of 15.9."]}, "run_times": {"this_property": ["r²SCAN single point with band energies, 5 runs (5 atoms, 400 k-points): from 17 s (bands at 89 k-points) to 35 s (bands at 320 k-points) on 4 vCPUs (AMD EPYC), summing to 2.2 min.", "r²SCAN single point with band energies, 2 runs (5 atoms, 400 k-points): 13 s (bands at 444 k-points) and 20 s (bands at 1,183 k-points) on 16 vCPUs (AMD EPYC).", "BoltzTraP2, band interpolation and Boltzmann transport, 4 runs (5 atoms, 5 bands): from 4 s (89 irreducible k-points) to 15 s (1,183 irreducible k-points) on 4 vCPUs (AMD EPYC), summing to 31 s.", "Together these used 20 vCPU-minutes."]}}